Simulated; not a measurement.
{"formula": "Y2MgVO6", "space_group": "R-3", "property": "magnetic ordering temperature, exchange couplings and magnons", "method": {"name": "r²SCAN+U (U = 1 eV on V) fit to collinear orders' energies, with a classical Monte Carlo", "program": "The DFT code and UppASD 6.0.2", "known_error": "On oxides and fluorides with a U it was mostly too low, and came within a quarter of the measured ordering temperature for 7 of 9 in our first test but only 1 of 11 in a second, where it gave 0.1 to 2 times the measured one, and it was far too high for a ferromagnetic iodide."}, "notes": ["The couplings are from the energies of collinear orders, with the relaxed crystal held. 18 runs were made, in cells of up to 40 atoms. The k-meshes have 24 to 60 points.", "The Curie–Weiss temperature is much rougher than an ordering temperature, and can have the wrong sign where couplings compete.", "A coupling's neighbours are the number of such pairs that an atom of its first site has, on average.", "With the same couplings, quantum spins S would have mean-field and Curie–Weiss temperatures (S + 1)/S times as large as these classical ones.", "With a U the couplings and magnons may still be too strong. Classical spins order too low, which can hide that in the temperature.", "The remaining notes are on the crystal's structure and ground state.", "r²SCAN+U can choose the wrong magnetic order, or give one to a crystal that really has none.", "A U can give moments to a compound with one d electron that really has none, as it does the metal SrVO₃, and VO₂, whose ions really pair."], "values": {"curie_temperature_K": 19, "mean_field_temperature_K": 25, "curie_weiss_temperature_K": 25, "model_keeps_the_order": true, "magnon_bandwidth_meV": 20, "spin_wave_stiffness_meV_Å2": 59, "exchange_stiffness_pJ_per_m": 0.21, "mean_spins_with_what_they_induce_μB": {"V": 1.0}, "chief_couplings": [{"pair": "V–V", "distance_Å": 5.32, "neighbours": 6, "J_meV": 0.84}, {"pair": "V–V", "distance_Å": 5.47, "neighbours": 6, "J_meV": 0.23}, {"pair": "V–V", "distance_Å": 7.63, "neighbours": 6, "J_meV": 0.01}]}, "structure": {"cell": {"a": 5.466, "c": 12.835}, "sites": [["Y", "6c", 0, 0, 0.2571], ["Mg", "3a", 0, 0, 0], ["V", "3b", 0, 0, 0.5], ["O", "18f", 0.0146, 0.4123, 0.2499]], "relaxed_in": "r²SCAN+U (U = 1 eV on V)", "starting_structure": "a guess, made by putting other elements into another crystal's structure, and relaxing or resizing it with learned potentials"}, "ground_state": {"method": "r²SCAN+U", "program": "dft", "energy_above_hull_meV_per_atom": 70, "magnetic_order": "ferromagnetic"}, "notes_on_the_results": {"notes": ["They are fitted to E = −Σ J e·e over pairs of unit vectors, so a positive J favours parallel spins. There are 6 couplings, out to 9.4 Å, which take in those of longer bonds. Of the couplings, 3 are too small to tell from none, and taken as none. The fit misses the energies by 0.01 meV per spin, where those energies span 5.1 meV per spin.", "All of one atom's couplings add up to: V +6.52 meV.", "In the model this order is stable against every small turn, so no spiral, canting or other order lies lower.", "The magnons are from linear spin-wave theory without anisotropy. Their stiffness is the geometric mean of three principal values that run from 47 to 94 meV Å²."]}, "run_times": {"this_property": ["r²SCAN+U single point, 2 runs (20 atoms, 49 k-points, spin-polarised): 10 to 23 s each on 4 vCPUs (Intel Xeon).", "r²SCAN+U single point, 16 runs (spin-polarised): from 15 s (20 atoms, 48 k-points) to 1.9 min (40 atoms, 24 k-points) on 16 vCPUs (Intel Xeon), summing to 10 min.", "UppASD, classical Heisenberg Monte Carlo temperature scan with the model's ground state and spin waves (1 spin and 9 couplings per cell, supercells of some thousands of spins): 17 s on 16 vCPUs (Intel Xeon).", "Together these used 2.9 vCPU-hours."]}}